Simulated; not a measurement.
{"molecule": "Hf(SiMe3)(OMe)3", "what": "How trimethoxo(trimethylsilyl)hafnium ionises, takes up an electron and breaks into ions, in the gas", "formula": "C6H18HfO3Si", "ligands": {"SiMe3": "trimethylsilyl", "OMe": "methoxo"}, "about": "Each species is calculated as one molecule in vacuum, in its lowest form found. Molecules are chosen to fill series, and some have never been made.", "series": ["The ions of M(SiMe3)(OMe)3, in the gas", "The ions of Hf(OMe)3X, in the gas", "Ions by the loss of SiMe3 from M(SiMe3)(OMe)3, in the gas", "Ions by the loss of X from Hf(OMe)3X, in the gas", "Ions by the loss of OMe from M(SiMe3)(OMe)3, in the gas", "Ions by the loss of OMe from Hf(OMe)3X, in the gas"], "method": {"program": "PySCF 2.15.1, with density fitting. Our own code converges most of its orbitals, by direct minimisation, moves the atoms, and does some of its sums in a faster order.", "structures": "Relaxed in ωB97X-D3(BJ) and def2-TZVP (def2-SVP on C and H past 12 atoms), with core potentials beyond Kr, and with diffuse s and p functions for an anion. Differences of its forces gave the harmonic vibrations. Hirshfeld's charges and spins rest on spherical, spin-restricted Hartree–Fock atoms in their ground configurations, with fractional fillings.", "search": "A neutral's shapes, conformers and spins were searched with the learned potential OrbMol-v2, and then with DFT. Each ion was relaxed in its likely spins, first in def2-SVP, from the neutral's structure, from forms that the potential proposed and, with up to 8 atoms, from stretched and bent ones. It's the lowest form that any start reached, even if its bonds changed. Other isomers weren't searched for, and may lie lower.", "energies": "Differences of single points on those structures, with all electrons and scalar relativity (X2C), in x2c-TZVPPall with diffuse s, p and d functions (on H, x2c-TZVPall with a diffuse s). Each electronic state is the lowest found in ωB97X-D3(BJ), and the other methods start from it. Open shells are unrestricted, and so is a singlet where that was found to lower it. The main method is ωB97M-V, whose VV10 term is added after convergence, and B2GP-PLYP is a double hybrid. Each species has the spin that is lowest in ωB97M-V, unless all three other functionals put another lower. PBE0, and r²SCAN more so, tend to spread a hole or an extra electron too widely, which makes such ions too stable. An anion counts only if it holds its electron, in ωB97M-V and at its own structure, since the energy of one that doesn't depends on the basis.", "shared_terms": "Every method's value includes the same spin–orbit shift, from two-component X2C with Boettger's screening, in a split-valence basis, with 30% exact and 70% non-collinear Slater exchange, whose spin part is scaled where a transition metal's spin would otherwise change. In tests that scaling itself lowered a state by up to 0.14 eV (2% of an ionisation energy), and which states had it isn't recorded. The shift can also miss much of a degenerate level's lowering, which matters most in small radicals of heavy metals. Adiabatic values and thresholds are for 0 K, with the same unscaled zero-point energies. Vertical ones have none. An affinity is positive where the anion lies below the neutral.", "neutrals_whose_search_was_refined_in_PBE0-D3(BJ)_in_dft": ["Hf(SiMe3)(OMe)3", "Hf(OMe)3", "SiMe3", "OCH3"]}, "checks_against_measurements": ["On 24 measured vertical ionisation energies of transition metals' compounds (d⁰ and d¹⁰ halides and oxides, metallocenes and two carbonyls), ωB97M-V is off by a mean of 0.22 eV (2.3%), which passes the limit of 5% that was set beforehand, as do its trends. It had no case like this one, so this counts as unchecked.", "On 23 measured adiabatic ionisation energies of transition metals' compounds (small oxides, carbonyls, Cp compounds and three monofluorides), ωB97M-V is off by a mean of 0.22 eV (2.9%), which passes the limit of 5% that was set beforehand, as do its trends. It had no case like this one, so this counts as unchecked.", "On 36 measured adiabatic electron affinities of transition metals' compounds (mostly oxides and carbonyls, with only two halides), ωB97M-V is off by a mean of 0.20 eV (9.8%), which passes the limit of 12% that was set beforehand, as do its trends. It had no case like this one, so this counts as unchecked.", "On 14 measured vertical detachment energies (two thirds of them of metal halides' closed-shell anions), ωB97M-V is off by a mean of 0.13 eV (2.7%), but that is too few to judge. It gave no value for 1 more. Its mean signed error is -2.0%, and its largest is 0.22 eV. Its differences between related molecules are 17% off, and 5 of the 5 that are clearly not zero have the right sign. The other methods' mean errors are PBE0-D3(BJ) 11.1% on 14, r²SCAN-D4 15.0% on 14, B2GP-PLYP-D3(BJ) 5.4% on 14, CCSD(T) 1.2% on 14.", "On 16 measured thresholds of dissociative ionisation (of halomethanes, three hydrides and three carbonyls), ωB97M-V is off by a mean of 0.25 eV (2.1%), which passes the limit of 3% that was set beforehand, as do its trends. It had no case like this one, so this counts as unchecked.", "Vertical affinities and the other thresholds have no check of their own."], "check_of_the_search": "120 of these molecules, of up to 25 atoms, were drawn at random and calculated again from other starts, with twice the search. Of 63 main-group ones, 59 kept their ionisation energies and adiabatic affinity within 0.05 eV (about 0.5% of an ionisation energy), and in 1 a value changed by over 0.2 eV or only one search found the ion. Of 57 with a transition metal, 54 kept their ionisation energies and adiabatic affinity within 0.05 eV (about 0.5% of an ionisation energy), and in none a value changed by over 0.2 eV or only one search found the ion.", "check_in_a_second_code": "Psi4 1.11 repeated ωB97M-V's single points for 56 small molecules drawn at random, from its own first guess and with no search for the electronic state. Of 99 adiabatic ionisation energies and affinities, 88 agree within 0.02 eV (about 0.2% of an ionisation energy, or 1% of an affinity), and 9 differ by over 0.1 eV. In 8 of those Psi4's total energies are the higher, as they would be if it stopped in a higher state. The median difference is 0.3 meV. ", "ionisation": {"vertical_ionisation_energy": {"eV": {"ωB97M-V": 7.75, "PBE0-D3(BJ)": 7.51, "r²SCAN-D4": 7.37, "B2GP-PLYP-D3(BJ)": 7.58}, "agreement": "They agree on its sign, and span 0.38 eV (5% of ωB97M-V's).", "of_which_eV": {"spin–orbit": 0.0}}, "adiabatic_ionisation_energy": {"eV": {"ωB97M-V": 7.04, "PBE0-D3(BJ)": 6.82, "r²SCAN-D4": 6.71, "B2GP-PLYP-D3(BJ)": 6.88}, "agreement": "They agree on its sign, and span 0.33 eV (5% of ωB97M-V's).", "of_which_eV": {"zero-point": 0.02, "spin–orbit": -0.01}}, "the_ion's_relaxation_from_the_neutral's_structure_in_ωB97M-V_eV": -0.72, "the_orbital_that_is_emptied_in_ωB97M-V": {"percent_on": {"Si 3p": 43, "Hf 5d": 17, "C 2p": 11, "Hf 6s": 10, "H 1s": 8, "beyond the free atoms' filled and partly filled shells": 5}, "rms_radius_Å": 1.9, "without_that_electron_it_is_a": "doublet"}}, "attachment": {"adiabatic_electron_affinity": {"eV": {"ωB97M-V": -0.38, "PBE0-D3(BJ)": -0.33, "r²SCAN-D4": -0.29, "B2GP-PLYP-D3(BJ)": -0.46}, "agreement": "They agree on its sign, and span 0.17 eV (45% of ωB97M-V's).", "of_which_eV": {"zero-point": 0.08, "spin–orbit": -0.03}}, "anion's_vertical_detachment_energy": {"eV": {"ωB97M-V": 0.65, "PBE0-D3(BJ)": 0.71, "r²SCAN-D4": 0.76, "B2GP-PLYP-D3(BJ)": 0.6}, "agreement": "They agree on its sign, and span 0.16 eV (25% of ωB97M-V's).", "of_which_eV": {"spin–orbit": 0.0}}, "the_extra_electron's_orbital_in_the_relaxed_anion_in_ωB97M-V": {"percent_on": {"Hf 5d": 55, "Hf 6s": 17, "Si 3p": 5, "beyond the free atoms' filled and partly filled shells": 11}, "rms_radius_Å": 2.2, "without_that_electron_it_is_a": "singlet"}, "notes": ["At the neutral's structure, Hf(SiMe3)(OMe)3⁻ isn't bound in these calculations, so no vertical affinity is given.", "In ωB97M-V the anion lies above the neutral and a free electron, so it's at best metastable.", "With its dipole of 2.7 D in ωB97M-V, the neutral may hold an electron very weakly at its own structure, farther out than these bases reach."]}, "breaking": {"a_threshold_is": "The least energy that an electron has to bring, for two parts at rest in their lowest forms. An ion can appear later than that, since no barrier or rate of breaking is calculated, and attachment happens only at the molecule's resonances, which aren't calculated either. A negative threshold means that the step gives out energy. To break a bond into neutrals or an ion pair, an electron usually has to excite the molecule first, which can take several eV more than the energy given. Only the breaks that are listed were calculated, and another, such as one within a ligand or the loss of H2 or HX, may need less.", "breaks": [{"parts": [{"species": "Hf(OMe)3", "name": "trimethoxohafnium", "spins": {"Hf(OMe)3": "doublet", "Hf(OMe)3⁺": "singlet", "Hf(OMe)3⁻": "singlet"}, "in_ωB97M-V_eV": {"adiabatic ionisation energy": 5.93, "adiabatic electron affinity": 0.34}}, {"species": "SiMe3", "name": "trimethylsilyl radical", "spins": {"SiMe3": "doublet", "SiMe3⁺": "singlet", "SiMe3⁻": "singlet"}, "in_ωB97M-V_eV": {"adiabatic ionisation energy": 6.05, "adiabatic electron affinity": 0.92}}], "thresholds": [{"bond dissociation energy at 0 K": "Hf(SiMe3)(OMe)3 → Hf(OMe)3 + SiMe3", "eV": {"ωB97M-V": 2.88, "PBE0-D3(BJ)": 2.72, "r²SCAN-D4": 2.58, "B2GP-PLYP-D3(BJ)": 2.87}, "agreement": "They agree on its sign, and span 0.30 eV (10% of ωB97M-V's).", "of_which_eV": {"zero-point": -0.04, "spin–orbit": 0.04}}, {"dissociative ionisation": "e⁻ + Hf(SiMe3)(OMe)3 → Hf(OMe)3⁺ + SiMe3 + 2 e⁻", "eV": {"ωB97M-V": 8.81, "PBE0-D3(BJ)": 8.69, "r²SCAN-D4": 8.57, "B2GP-PLYP-D3(BJ)": 8.77}, "agreement": "They agree on its sign, and span 0.24 eV (3% of ωB97M-V's).", "of_which_eV": {"zero-point": 0.01, "spin–orbit": 0.0}, "dissociation_energy_of_Hf(SiMe3)(OMe)3⁺_into_these_in_ωB97M-V_eV": 1.77}, {"dissociative ionisation": "e⁻ + Hf(SiMe3)(OMe)3 → Hf(OMe)3 + SiMe3⁺ + 2 e⁻", "eV": {"ωB97M-V": 8.93, "PBE0-D3(BJ)": 8.95, "r²SCAN-D4": 8.87, "B2GP-PLYP-D3(BJ)": 9.03}, "agreement": "They agree on its sign, and span 0.16 eV (2% of ωB97M-V's).", "of_which_eV": {"zero-point": -0.06, "spin–orbit": 0.04}, "dissociation_energy_of_Hf(SiMe3)(OMe)3⁺_into_these_in_ωB97M-V_eV": 1.88}, {"dissociative attachment": "e⁻ + Hf(SiMe3)(OMe)3 → Hf(OMe)3⁻ + SiMe3", "eV": {"ωB97M-V": 2.54, "PBE0-D3(BJ)": 2.43, "r²SCAN-D4": 2.36, "B2GP-PLYP-D3(BJ)": 2.5}, "agreement": "They agree on its sign, and span 0.18 eV (7% of ωB97M-V's).", "of_which_eV": {"zero-point": -0.1, "spin–orbit": 0.04}, "dissociation_energy_of_Hf(SiMe3)(OMe)3⁻_into_these_in_ωB97M-V_eV": 2.16}, {"dissociative attachment": "e⁻ + Hf(SiMe3)(OMe)3 → Hf(OMe)3 + SiMe3⁻", "eV": {"ωB97M-V": 1.96, "PBE0-D3(BJ)": 2.0, "r²SCAN-D4": 1.89, "B2GP-PLYP-D3(BJ)": 2.1}, "agreement": "They agree on its sign, and span 0.21 eV (11% of ωB97M-V's).", "of_which_eV": {"zero-point": -0.1, "spin–orbit": 0.04}, "dissociation_energy_of_Hf(SiMe3)(OMe)3⁻_into_these_in_ωB97M-V_eV": 1.57}, {"ion pair": "e⁻ + Hf(SiMe3)(OMe)3 → Hf(OMe)3⁺ + SiMe3⁻ + e⁻", "eV": {"ωB97M-V": 7.89, "PBE0-D3(BJ)": 7.97, "r²SCAN-D4": 7.89, "B2GP-PLYP-D3(BJ)": 8.0}, "agreement": "They agree on its sign, and span 0.11 eV (1% of ωB97M-V's).", "of_which_eV": {"zero-point": -0.04, "spin–orbit": 0.0}}]}, {"parts": [{"species": "Hf(SiMe3)(OMe)2", "name": "dimethoxo(trimethylsilyl)hafnium", "spins": {"Hf(SiMe3)(OMe)2": "doublet", "Hf(SiMe3)(OMe)2⁺": "singlet", "Hf(SiMe3)(OMe)2⁻": "singlet"}, "in_ωB97M-V_eV": {"adiabatic ionisation energy": 5.63, "adiabatic electron affinity": 0.41}}, {"species": "OCH3", "name": "methoxy radical", "spins": {"OCH3": "doublet", "OCH3⁺": "singlet", "OCH3⁻": "singlet"}, "in_ωB97M-V_eV": {"adiabatic ionisation energy, to OCH3⁺ (rearranged)": 7.17, "adiabatic electron affinity": 1.46}, "notes": ["OCH3⁺ has 1 stretched or broken C–H bond (1.89 Å) and 1 new O–H contact at a bonding distance (0.98 Å).", "In the search's def2-SVP, the lowest form with the neutral's bonds is a triplet 3.5 eV higher, which may not be a minimum."]}], "thresholds": [{"bond dissociation energy at 0 K": "Hf(SiMe3)(OMe)3 → Hf(SiMe3)(OMe)2 + OCH3", "eV": {"ωB97M-V": 5.47, "PBE0-D3(BJ)": 5.3, "r²SCAN-D4": 5.29, "B2GP-PLYP-D3(BJ)": 5.6}, "agreement": "They agree on its sign, and span 0.31 eV (6% of ωB97M-V's).", "of_which_eV": {"zero-point": -0.13, "spin–orbit": 0.04}}, {"dissociative ionisation": "e⁻ + Hf(SiMe3)(OMe)3 → Hf(SiMe3)(OMe)2⁺ + OCH3 + 2 e⁻", "eV": {"ωB97M-V": 11.1, "PBE0-D3(BJ)": 10.88, "r²SCAN-D4": 10.9, "B2GP-PLYP-D3(BJ)": 11.14}, "agreement": "They agree on its sign, and span 0.26 eV (2% of ωB97M-V's).", "of_which_eV": {"zero-point": -0.08, "spin–orbit": 0.01}, "dissociation_energy_of_Hf(SiMe3)(OMe)3⁺_into_these_in_ωB97M-V_eV": 4.06}, {"dissociative ionisation": "e⁻ + Hf(SiMe3)(OMe)3 → Hf(SiMe3)(OMe)2 + OCH3⁺ (rearranged) + 2 e⁻", "eV": {"ωB97M-V": 12.65, "PBE0-D3(BJ)": 12.67, "r²SCAN-D4": 12.73, "B2GP-PLYP-D3(BJ)": 12.77}, "agreement": "They agree on its sign, and span 0.12 eV (1% of ωB97M-V's).", "of_which_eV": {"zero-point": -0.02, "spin–orbit": 0.04}, "dissociation_energy_of_Hf(SiMe3)(OMe)3⁺_into_these_in_ωB97M-V_eV": 5.6}, {"dissociative attachment": "e⁻ + Hf(SiMe3)(OMe)3 → Hf(SiMe3)(OMe)2⁻ + OCH3", "eV": {"ωB97M-V": 5.06, "PBE0-D3(BJ)": 4.95, "r²SCAN-D4": 4.98, "B2GP-PLYP-D3(BJ)": 5.13}, "agreement": "They agree on its sign, and span 0.18 eV (4% of ωB97M-V's).", "of_which_eV": {"zero-point": -0.19, "spin–orbit": 0.05}, "dissociation_energy_of_Hf(SiMe3)(OMe)3⁻_into_these_in_ωB97M-V_eV": 4.68}, {"dissociative attachment": "e⁻ + Hf(SiMe3)(OMe)3 → Hf(SiMe3)(OMe)2 + OCH3⁻", "eV": {"ωB97M-V": 4.01, "PBE0-D3(BJ)": 3.93, "r²SCAN-D4": 3.9, "B2GP-PLYP-D3(BJ)": 4.1}, "agreement": "They agree on its sign, and span 0.20 eV (5% of ωB97M-V's).", "of_which_eV": {"zero-point": -0.16, "spin–orbit": 0.04}, "dissociation_energy_of_Hf(SiMe3)(OMe)3⁻_into_these_in_ωB97M-V_eV": 3.63}, {"ion pair": "e⁻ + Hf(SiMe3)(OMe)3 → Hf(SiMe3)(OMe)2⁺ + OCH3⁻ + e⁻", "eV": {"ωB97M-V": 9.64, "PBE0-D3(BJ)": 9.51, "r²SCAN-D4": 9.52, "B2GP-PLYP-D3(BJ)": 9.64}, "agreement": "They agree on its sign, and span 0.13 eV (1% of ωB97M-V's).", "of_which_eV": {"zero-point": -0.11, "spin–orbit": 0.01}}]}], "notes": ["In ωB97M-V the lowest dissociative ionisation here is e⁻ + Hf(SiMe3)(OMe)3 → Hf(OMe)3⁺ + SiMe3 + 2 e⁻, at 8.81 eV. It's the lowest in the other methods too.", "In ωB97M-V the lowest dissociative attachment here is e⁻ + Hf(SiMe3)(OMe)3 → Hf(OMe)3 + SiMe3⁻, at 1.96 eV. It's the lowest in the other methods too."]}, "structures": [{"species": "Hf(SiMe3)(OMe)3", "spin": "singlet", "in_ωB97X-D3(BJ)": {"parts": [{"part": "Hf", "count": 1, "Hirshfeld_charge_e": 0.73}, {"part": "SiMe3", "count": 1, "distances_Å": {"Hf–Si": 2.719}, "Hirshfeld_charge_e": -0.14}, {"part": "OMe", "count": 3, "distances_Å": {"Hf–O": 1.924}, "Hirshfeld_charge_e": -0.2}], "angles_degrees": {"O–Hf–O": [115], "O–Hf–Si": [103, 104]}, "zero_point_energy_eV": 6.423, "atoms_Å": "Hf 0.000 0.000 0.000; C -3.648 -0.206 1.193; Si -2.077 -1.261 1.220; C -1.700 -1.641 3.036; C -2.501 -2.906 0.388; H -4.483 -0.726 1.693; H -3.962 0.019 0.161; H -3.492 0.755 1.710; H -2.553 -2.146 3.520; H -1.489 -0.720 3.603; H -0.821 -2.299 3.131; H -2.783 -2.758 -0.667; H -1.643 -3.598 0.409; H -3.346 -3.401 0.897; C -0.857 0.205 -3.198; O -0.559 0.115 -1.837; H -0.890 1.260 -3.523; H -1.841 -0.250 -3.407; H -0.098 -0.321 -3.803; C 0.210 2.944 1.514; O 0.089 1.686 0.922; H -0.586 3.095 2.264; H 0.127 3.744 0.758; H 1.185 3.047 2.022; C 2.630 -1.950 0.542; O 1.489 -1.176 0.317; H 3.064 -2.295 -0.413; H 3.398 -1.370 1.083; H 2.379 -2.838 1.147"}}, {"species": "Hf(SiMe3)(OMe)3⁺", "spin": "doublet", "⟨S²⟩_in_ωB97M-V": 0.75, "starts_relaxed": {"by the learned potential": 36, "by DFT": 3}, "in_ωB97X-D3(BJ)": {"parts": [{"part": "Hf", "count": 1, "Hirshfeld_charge_e": 0.88, "Hirshfeld_spin": 0.37}, {"part": "SiMe3", "count": 1, "distances_Å": {"Hf–Si": 2.895}, "Hirshfeld_charge_e": 0.49, "Hirshfeld_spin": 0.62}, {"part": "OMe", "count": 3, "distances_Å": {"Hf–O": 1.898}, "Hirshfeld_charge_e": -0.12, "Hirshfeld_spin": 0.0}], "angles_degrees": {"O–Hf–O": [116], "O–Hf–Si": [100, 101, 102]}, "zero_point_energy_eV": 6.439, "atoms_Å": "Hf 0.000 0.000 0.000; C -3.601 -0.148 0.969; Si -2.220 -1.342 1.285; C -1.560 -1.406 3.016; C -2.285 -2.948 0.365; H -4.518 -0.540 1.446; H -3.806 -0.034 -0.106; H -3.395 0.841 1.405; H -2.313 -1.900 3.657; H -1.381 -0.401 3.425; H -0.632 -1.993 3.079; H -2.505 -2.801 -0.703; H -1.348 -3.516 0.465; H -3.097 -3.563 0.793; C -0.875 0.298 -3.172; O -0.599 0.122 -1.797; H -0.847 1.368 -3.428; H -1.877 -0.097 -3.400; H -0.131 -0.240 -3.779; C 0.244 2.882 1.597; O 0.053 1.625 0.980; H -0.471 2.998 2.426; H 0.079 3.690 0.867; H 1.267 2.956 1.995; C 2.550 -2.043 0.492; O 1.397 -1.239 0.342; H 2.933 -2.342 -0.496; H 3.332 -1.485 1.031; H 2.296 -2.947 1.066"}}, {"species": "Hf(SiMe3)(OMe)3⁻", "spin": "doublet", "⟨S²⟩_in_ωB97M-V": 0.75, "starts_relaxed": {"by the learned potential": 36, "by DFT": 3}, "in_ωB97X-D3(BJ)": {"parts": [{"part": "Hf", "count": 1, "Hirshfeld_charge_e": 0.48, "Hirshfeld_spin": 0.71}, {"part": "SiMe3", "count": 1, "distances_Å": {"Hf–Si": 2.768}, "Hirshfeld_charge_e": -0.5, "Hirshfeld_spin": 0.17}, {"part": "OMe", "count": 2, "distances_Å": {"Hf–O": 1.985}, "Hirshfeld_charge_e": -0.31, "Hirshfeld_spin": 0.03}, {"part": "OMe", "count": 1, "distances_Å": {"Hf–O": 1.99}, "Hirshfeld_charge_e": -0.37, "Hirshfeld_spin": 0.07}], "angles_degrees": {"O–Hf–O": [104, 105, 126], "O–Hf–Si": [90, 146]}, "zero_point_energy_eV": 6.342, "atoms_Å": "Hf 0.000 0.000 0.000; C 0.355 3.854 -0.980; Si 0.630 2.098 -1.692; C -0.326 2.155 -3.350; C 2.459 2.204 -2.294; H -0.710 4.011 -0.738; H 0.667 4.637 -1.696; H 0.926 4.000 -0.046; H 0.010 2.996 -3.985; H -0.188 1.221 -3.922; H -1.408 2.269 -3.168; H 2.620 3.072 -2.962; H 2.750 1.294 -2.848; H 3.154 2.301 -1.442; C 1.091 -1.633 -2.614; O 0.453 -1.299 -1.432; H 2.069 -2.123 -2.425; H 1.285 -0.744 -3.246; H 0.481 -2.340 -3.212; C -2.673 -1.159 1.585; O -1.424 -0.908 1.053; H -3.424 -0.418 1.242; H -2.657 -1.124 2.695; H -3.044 -2.164 1.294; C 2.341 1.492 1.724; O 1.244 0.726 1.367; H 2.209 1.934 2.733; H 2.513 2.326 1.016; H 3.271 0.886 1.752"}}], "run_times": ["ωB97X-D3(BJ) relaxations of a neutral species, with its vibrations, and its single points in four functionals and with spin–orbit coupling, and its ions at that structure, its Hartree–Fock orbitals and its dipole in small fields, in PySCF, 2 runs (24 to 29 atoms): 1,594 to 1,853 s each on 16 vCPUs (AMD EPYC).", "search over the ions' shapes, conformers and spins, with the learned potential OrbMol-v2, 5 runs (5 to 29 atoms): 34 to 190 s each on 4 vCPUs (AMD EPYC).", "ωB97X-D3(BJ) relaxations of a cation, with its vibrations, and its single points in four functionals and with spin–orbit coupling, in PySCF, 2 runs (24 to 29 atoms): 1,651 to 1,910 s each on 16 vCPUs (AMD EPYC, Intel Xeon).", "ωB97X-D3(BJ) relaxations of an anion, with its vibrations, and its single points in four functionals and with spin–orbit coupling, in PySCF, 2 runs (24 to 29 atoms): 2,083 to 4,455 s each on 16 vCPUs (AMD EPYC, Intel Xeon).", "ωB97X-D3(BJ) relaxations of a neutral species, with its vibrations, and its single points in four functionals and with spin–orbit coupling, and its ions at that structure, its Hartree–Fock orbitals and its dipole in small fields, in PySCF (16 atoms): 1,121 s on 8 vCPUs (AMD EPYC).", "ωB97X-D3(BJ) relaxations of a cation, with its vibrations, and its single points in four functionals and with spin–orbit coupling, in PySCF (16 atoms): 555 s on 8 vCPUs (AMD EPYC).", "ωB97X-D3(BJ) relaxations of an anion, with its vibrations, and its single points in four functionals and with spin–orbit coupling, in PySCF (16 atoms): 1,238 s on 8 vCPUs (AMD EPYC).", "ωB97X-D3(BJ) relaxations of a neutral species, with its vibrations, and its single points in four functionals and with spin–orbit coupling, and its ions at that structure, its Hartree–Fock orbitals and its dipole in small fields, in PySCF, 2 runs (5 to 13 atoms): 64 to 498 s each on 4 vCPUs (AMD EPYC).", "ωB97X-D3(BJ) relaxations of a cation, with its vibrations, and its single points in four functionals and with spin–orbit coupling, in PySCF, 2 runs (5 to 13 atoms): 71 to 216 s each on 4 vCPUs (AMD EPYC).", "ωB97X-D3(BJ) relaxations of an anion, with its vibrations, and its single points in four functionals and with spin–orbit coupling, in PySCF, 2 runs (5 to 13 atoms): 70 to 260 s each on 4 vCPUs (AMD EPYC).", "search over shapes, conformers and spins, with the learned potential OrbMol-v2 (24 atoms): 59 s on 4 vCPUs (AMD EPYC)."]}